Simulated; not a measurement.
{"formula": "CaMnO2Cl", "space_group": "C2/m", "property": "altermagnetism and spin splitting", "method": {"name": "r²SCAN+U (U = 1.7 eV on Mn)", "program": "dft", "known_error": "Its classing of a given order agreed with a second analysis for all 137 antiferromagnets in our tests, so it is as sure as the calculated order and structure."}, "notes": ["The remaining notes are on the crystal's structure and ground state.", "In our tests on oxides, the gap in r²SCAN with a U missed measured ones by 0.5 eV on average, and was about as often too wide as too narrow.", "r²SCAN+U can choose the wrong magnetic order, or give one to a crystal that really has none."], "values": {"is_altermagnet": false, "largest_spin_moment_within_a_sphere_μB": 3.25}, "structure": {"cell": {"a": 9.826, "b": 3.803, "c": 8.922, "beta": 103.35}, "sites": [["Ca", "4i", 0.1034, 0, 0.2939], ["Mn", "4i", 0.3525, 0, 0.9755], ["O", "4i", 0.1947, 0, 0.0682], ["O", "4i", 0.4746, 0, 0.8424], ["Cl", "4i", 0.1641, 0, 0.6212]], "relaxed_in": "r²SCAN+U (U = 1.7 eV on Mn)", "starting_structure": "a calculated one, made by putting other elements into a structure from the Materials Project or the Crystallography Open Database and relaxing it with the learned potential PET-OMat"}, "ground_state": {"method": "r²SCAN+U", "program": "dft", "energy_above_hull_meV_per_atom": 13, "magnetic_order": "antiferromagnetic"}, "notes_on_the_results": {"notes": ["In the calculated order, spins are opposed in all of the Mn–Mn pairs at 2.83 Å and in all at 2.88 Å. The real crystal's pattern can be another.", "It isn't an altermagnet, since an inversion takes one spin's atoms to the other's, which makes the two spins' bands the same at every k-point. None of the orders that were searched is one."]}}